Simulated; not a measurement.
{"title": "Si₂H₆(g) → Si₂H₅* + H*, at neighbouring atoms of two dimers in one row (bare Si and bare Si) on otherwise H-covered Si(001)-2×1", "sort": "dissociative adsorption", "process": "epitaxy on Si from the vapour, or its doping, pretreatment or contamination", "equation": "Si₂H₆(g) → Si₂H₅* + H*", "surface": "H-covered Si(001)-2×1: rows of dimers, eight to a cell. Each dangling bond bears H, except at the reacting site. The site is neighbouring atoms of two dimers in one row (Si and Si), which are bare. What it costs to uncover a site isn't counted. In the equation, * marks a group on the surface.", "molecules": ["disilane"], "series": [{"series": "dissociative adsorption, as the cover of the other sites changes (reaction: Si₂H₆(g) → Si₂H₅* + H*; crystal: Si; face: (001)-2×1; at neighbouring atoms of two dimers in one row (bare Si and bare Si))", "what_changes": "the cover of the other sites", "here": "H"}, {"series": "dissociative adsorption, as the site changes (reaction: Si₂H₆(g) → Si₂H₅* + H*; crystal: Si; face: (001)-2×1; cover of the other sites: H)", "what_changes": "the site", "here": "at neighbouring atoms of two dimers in one row (bare Si and bare Si)"}, {"series": "dissociative adsorption, as the reaction changes (crystal: Si; face: (001)-2×1; cover of the other sites: H; at neighbouring atoms of two dimers in one row (bare Si and bare Si))", "what_changes": "the reaction", "here": "Si₂H₆(g) → Si₂H₅* + H*"}], "method": {"slab": "The slab has 7 atomic layers, and was built at the bulk's r²SCAN+rVV10 lattice constants. Its lowest two layers are held, as is the underside's ending of H. The top's reconstruction and cover were chosen, and weren't tested against others. For this record DFT relaxed all but the 64 held atoms of the slab's 158 (Si₁₁₂H₄₆), in a periodic cell of 15.37 by 15.37 Å at 90° (2.36 nm²) that is 27.5 Å high.", "dft": "Plane-wave PAW DFT in our DFT code, with a cutoff of 510 eV (around which the plane waves fade out), the single k-point (0.25, 0.25), Gaussian smearing of 0.02 eV and a dipole correction. Each gas is one molecule in a box, at the same cutoff. Structures were converged on r²SCAN+rVV10's own forces, to 0.03 eV/Å unless a doubt says otherwise, by our optimiser, in which a learned potential only chooses the next point. Each energy is then a single point with a search for lower electronic states, magnetic ones included. The values in HSE06-D3(BJ), rev-vdW-DF2 and RPBE are such single points on r²SCAN+rVV10's structures, and not those methods' own minima or saddles. RPBE has no dispersion term, so can put a state that dispersion binds, as it does a large adsorbed molecule, far too high.", "search": "Paths were searched with the potential PET-MAD (PET-MAD-S 1.6, learned from r²SCAN without spin), with D3(BJ) added. From 2 choices of reacting atoms it relaxed 112 poses with the bonds half made, tried to climb from 20 of them to saddles, and drove the bonds from 10 other starts, and found 10 paths, repeats included. 3 of the lowest paths were then tried in DFT. The record gives one that runs downhill from the gas if there is one, and otherwise the lowest, preferring those without side reactions. A lower path, or another reaction altogether, may exist. Any barrier between the gas and the path's start wasn't searched for in DFT.", "zero_point_terms": "They are harmonic, from the vibrations of 17 atoms at and around the reacting bonds, with all the others held. Each is for r²SCAN+rVV10's own states, and needn't suit a method whose value is between others."}, "known_errors": ["This sort of step missed our check against measurements. Against 3 measured activation energies of hydrides' and HCl's sticking on Si(001) and Ge(001), with zero-point terms added and the lowest of our mechanisms for each, r²SCAN+rVV10 was off by 0.33 eV on average (98% of their mean size), and too low in each. On the same structures the error was 0.26 eV (77%) in HSE06-D3(BJ), 0.21 eV (62%) in rev-vdW-DF2, 0.19 eV (57%) in RPBE. An apparent activation energy of sticking is only a rough measure of the saddle's energy from the gas.", "In 94 random steps of this kind, a second search with two to four times the tries found a path more than 0.1 eV lower, or one with no barrier, in 6, where barriers averaged 1.0 eV. Six slower ones hadn't ended, and neither search can find a mechanism that wasn't among its routes.", "On our structures, mostly of non-metals, VASP's single points repeated 133 of r²SCAN+rVV10's barriers to 0.008 eV on average (1% of their mean size), and 159 reaction energies to 0.012 eV (1%). A finer k-mesh moved such values by under 0.01 eV on average (under 1%), and by 0.17 eV at most.", "Energies are electronic ones, extrapolated to no smearing, with no zero-point, thermal or entropy terms and no spin–orbit coupling. They hold for this slab and coverage, and the slab's size wasn't varied for this case."], "reacting_bonds": {"site_and_mechanism": "Si₂H₅ goes to a surface Si atom and H to the other", "bonds_to_form": ["Si160–Si11", "H161–Si15"], "bonds_to_break": ["Si160–H161"]}, "outcome": "No barrier was found along this path. DFT followed it downhill to the reacted state. It starts 0.32 eV below the reactants apart, with the gas's nearest atom 1.8 Å from one of the surface's. That took a rough scan of the bonds' lengths out of a shallow minimum, which rose by no more than 0.02 eV. The gas can also stay whole, as the adsorbed complex, and the barrier from that is unknown.", "values": [{"quantity": "barrier from the path's start to its end", "definition": "No saddle was found, in r²SCAN+rVV10. The other methods didn't test that.", "eV": {"r²SCAN+rVV10": 0.0}}, {"quantity": "adsorption energy", "definition": "The energy of the adsorbed complex less that of the reactants apart. It's negative where the gas binds, before it reacts. Only places near the reacting sites were searched.", "eV": {"r²SCAN+rVV10": -0.42, "HSE06-D3(BJ)": -0.65, "rev-vdW-DF2": -0.47, "RPBE": 0.32}, "agreement": "The slab's 3 methods with dispersion agree on the sign, and span 0.23 eV, or 55% of r²SCAN+rVV10's value. RPBE, without dispersion, has the opposite sign to r²SCAN+rVV10.", "zero_point_term_to_add_eV": {"r²SCAN+rVV10": 0.02}}, {"quantity": "reaction energy", "definition": "The energy of the path's end less that of the reactants apart. It's negative where the step releases energy. The product is the minimum in which this path ends, and may not be the lowest.", "eV": {"r²SCAN+rVV10": -2.61, "HSE06-D3(BJ)": -2.82, "rev-vdW-DF2": -2.6, "RPBE": -1.94}, "agreement": "The slab's 3 methods with dispersion agree on the sign, and span 0.22 eV, or 8% of r²SCAN+rVV10's value. RPBE, without dispersion, has the same sign as r²SCAN+rVV10.", "zero_point_term_to_add_eV": {"r²SCAN+rVV10": 0.05}}], "states": {"about": "All of these are r²SCAN+rVV10's, unless a key names another method. An atom's number is its place in the cell, and a bonded neighbour is any atom within about 1.3 times the sum of the covalent radii, which at a saddle can be a mere contact. Energies count from the surface before the step, with any arriving gas far away. Stiff vibrations are the harmonic ones above 1300 cm⁻¹, of the atoms around the reacting bonds alone. Bader's charges are left out where their basins were doubtful, and on a slab with covalent bonds between like atoms, where their signs can mislead. Löwdin's are on another scale, and are too positive by the electrons that their orbitals miss, as their mean shows. Atoms' moments are Hirshfeld's. A slab's gap and edges are those of the whole thin slab at its k-points, surface states and underside included, so they aren't the material's own. Those points omit Γ, so they can overstate even the slab's gap, and serve only to compare states. Where a molecule has no bound empty level, its LUMO is a state of its box. The dipole is the whole cell's, and is positive where its positive end is on top.", "in_order": [{"state": "the surface before the step", "is": "a minimum", "stiff_vibrations_per_cm": [2157, 2160], "bonded_neighbours_Å": {"Si11": "Si27 2.34, Si23 2.34, Si12 2.40", "Si15": "Si31 2.34, Si27 2.34, Si16 2.40"}, "loewdin_charges_e": {"Si11": 0.03, "Si15": 0.02, "mean of all atoms": 0.04}, "moments_muB": {"cell": 0.0, "Si15": -0.57, "Si11": 0.57}, "gap_eV": {"r²SCAN+rVV10": 1.24, "HSE06-D3(BJ)": 1.55}, "band_edges_from_the_vacuum_eV": {"r²SCAN+rVV10": {"highest_filled": -5.13, "lowest_empty": -3.89}, "HSE06-D3(BJ)": {"highest_filled": -5.3, "lowest_empty": -3.74}}, "dipole_e_Å": 0.19}, {"state": "the arriving gas", "is": "a molecule of Si₂H₆", "lengths_Å": {"Si160–H161": 1.48}, "stiff_vibrations_per_cm": [2209, 2214, 2215, 2216, 2224, 2225], "bonded_neighbours_Å": {"Si160": "H163 1.48, H162 1.48, H161 1.48, Si159 2.34", "H161": "Si160 1.48"}, "loewdin_charges_e": {"Si160": 0.4, "H161": -0.07, "mean of all atoms": 0.05}, "homo_lumo_gap_eV": {"r²SCAN+rVV10": 7.19, "HSE06-D3(BJ)": 7.45}}, {"state": "the adsorbed complex", "is": "a minimum off the path, the lowest that was found with the gas whole, which may lie at another site", "energy_eV": -0.42, "lengths_Å": {"Si160–H161": 1.49, "Si160–Si11": 3.53, "Si159–Si11": 3.59}, "stiff_vibrations_per_cm": [2157, 2159, 2181, 2187, 2189, 2191, 2196, 2208], "bonded_neighbours_Å": {"Si11": "Si27 2.34, Si23 2.34, Si12 2.40", "Si159": "H166 1.49, H165 1.49, H164 1.49, Si160 2.35", "Si160": "H162 1.49, H161 1.49, H163 1.49, Si159 2.35", "H161": "Si160 1.49"}, "loewdin_charges_e": {"Si11": 0.02, "Si159": 0.36, "Si160": 0.37, "H161": -0.07, "mean of all atoms": 0.04}, "moments_muB": {"cell": 0.0, "Si15": -0.54, "Si11": 0.48}, "gap_eV": {"r²SCAN+rVV10": 1.19, "HSE06-D3(BJ)": 1.5}, "dipole_e_Å": 0.19}, {"state": "the path's start", "is": "a minimum", "energy_eV": -0.32, "lengths_Å": {"Si160–Si11": 3.72, "H161–Si15": 1.75, "Si160–H161": 1.58}}, {"state": "the path's end", "is": "a minimum", "energy_eV": -2.61, "lengths_Å": {"Si160–Si11": 2.35, "H161–Si15": 1.49, "Si160–H161": 3.64}, "stiff_vibrations_per_cm": [2153, 2155, 2160, 2166, 2187, 2201, 2210, 2219], "bonded_neighbours_Å": {"Si11": "Si160 2.35, Si27 2.36, Si23 2.36, Si12 2.41", "Si15": "H161 1.49, Si31 2.36, Si27 2.36, Si16 2.41", "Si160": "H163 1.49, H162 1.49, Si159 2.34, Si11 2.35", "H161": "Si15 1.49"}, "loewdin_charges_e": {"Si11": 0.01, "Si15": 0.14, "Si160": 0.25, "H161": -0.05, "mean of all atoms": 0.04}, "gap_eV": {"r²SCAN+rVV10": 1.97, "HSE06-D3(BJ)": 2.43}, "dipole_e_Å": 0.22}]}, "structures": {"about": "Positions in Å of the reacting groups and the atoms that hold them, with the vacuum along +z. The slab is periodic in its plane, so two bonded atoms may be printed a cell apart. The minima and saddles are r²SCAN+rVV10's.", "the path's start": "Si11 8.30 7.72 15.26; Si12 10.72 7.69 15.01; Si15 8.47 11.45 14.66; Si16 10.86 11.51 14.94; Si23 7.81 5.86 13.83; Si27 7.81 9.44 13.71; Si31 7.76 13.49 13.76; Si159 7.92 9.00 18.69; Si160 6.95 10.57 17.24; H161 8.09 11.21 16.36; H162 5.92 10.09 16.29; H163 6.48 11.82 17.89; H164 7.80 9.54 20.08; H165 7.16 7.74 18.56; H166 9.35 8.84 18.38", "the path's end": "Si11 8.38 7.70 15.00; Si12 10.80 7.69 15.00; Si15 8.40 11.52 14.98; Si16 10.81 11.53 14.99; Si23 7.79 5.77 13.78; Si27 7.81 9.61 13.74; Si31 7.80 13.45 13.77; Si159 6.23 6.07 17.86; Si160 7.33 7.98 17.08; H161 7.86 11.52 16.37; H162 6.29 9.04 16.88; H163 8.29 8.49 18.10; H164 5.19 6.44 18.85; H165 5.57 5.39 16.71; H166 7.18 5.12 18.49"}, "run_times": ["relaxations with the learned potential PET-MAD and D3(BJ) (158 atoms): 51 s on 8 vCPUs (AMD EPYC).", "r²SCAN+rVV10 relaxation in our DFT code, with the learned potential PET-MAD choosing the steps, 9 runs (158 to 166 atoms): 43 to 917 s each on 16 vCPUs (AMD EPYC, Intel Xeon).", "r²SCAN+rVV10 single point in our DFT code, with a search for lower electronic states, 11 runs (158 to 166 atoms): 128 to 466 s each on 16 vCPUs (AMD EPYC, AMD EPYC 9755).", "search for the step's paths with the learned potential PET-MAD and D3(BJ) (166 atoms): 2,681 s on 16 vCPUs (AMD EPYC).", "r²SCAN+rVV10 relaxation of a molecule in our DFT code, with the learned potential PET-MAD choosing the steps (8 atoms): 16 s on 8 vCPUs (AMD EPYC).", "r²SCAN+rVV10 single point of a molecule in our DFT code, with a search for lower electronic states (8 atoms): 25 s on 8 vCPUs (AMD EPYC).", "r²SCAN+rVV10 search for saddles and their ends in our DFT code, with the learned potential PET-MAD choosing the steps (166 atoms): 3,992 s on 16 vCPUs (AMD EPYC).", "rev-vdW-DF2 single point of a molecule in our DFT code, with a search for lower electronic states (8 atoms): 11 s on 8 vCPUs (AMD EPYC).", "RPBE single point of a molecule in our DFT code, with a search for lower electronic states (8 atoms): 6 s on 8 vCPUs (AMD EPYC).", "HSE06-D3(BJ) single point of a molecule in our DFT code, with a search for lower electronic states (8 atoms): 13 s on 8 vCPUs (AMD EPYC).", "rev-vdW-DF2 single point in our DFT code, with a search for lower electronic states (158 atoms): 150 s on 16 vCPUs (AMD EPYC).", "RPBE single point in our DFT code, with a search for lower electronic states (158 atoms): 111 s on 16 vCPUs (AMD EPYC).", "HSE06-D3(BJ) single point in our DFT code, with a search for lower electronic states (158 atoms): 21 s on one H200.", "rev-vdW-DF2 single points on 2 structures in our DFT code, with a search for lower electronic states (166 atoms): 364 s on 16 vCPUs (Intel Xeon).", "RPBE single points on 2 structures in our DFT code, with a search for lower electronic states (166 atoms): 316 s on 16 vCPUs (Intel Xeon).", "HSE06-D3(BJ) single points on 2 structures in our DFT code, with a search for lower electronic states (166 atoms): 59 s on one H100.", "r²SCAN+rVV10 force constants by finite differences in our DFT code, 3 runs (158 to 166 atoms): 1,040 to 3,765 s each on 16 vCPUs (AMD EPYC).", "r²SCAN+rVV10 force constants by finite differences in our DFT code (8 atoms): 80 s on 8 vCPUs (AMD EPYC)."]}